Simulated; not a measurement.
{"formula": "ZnIrNbO6", "space_group": "P4_2nm", "property": "refractive index and optical absorption", "method": {"name": "r²SCAN by independent particles, moved to HSE06's gap, without excitons, local fields, phonons or spin–orbit coupling", "program": "dft", "known_error": "We have no test on magnets, and in our tests on 54 other crystals with direct gaps over 1.2 eV, it missed the refractive index measured below the gap by 3% on average."}, "notes": ["Spin–orbit coupling, which is left out, may change the gap and this spectrum.", "The onsets share the error of HSE06's gap. In our one test on a magnet of a 4d or 5d metal HSE06's gap was about 2 eV wider than the measured one, and in 44 magnetic insulators of 3d metals it missed by 0.7 eV on average.", "The remaining notes are on the crystal's structure and ground state.", "The magnetic orders were compared without spin–orbit coupling, which is strong on Ir, and can change which is lowest.", "r²SCAN can choose the wrong magnetic order, or give one to a crystal that really has none."], "caution": "Some of these results are doubtful; see the notes after them.", "values": {"refractive_index_at_long_wavelengths": 2.87, "electronic_permittivity": 8.22, "refractive_index_at_589_nm": 3.49, "refractive_index_at_589_nm_by_polarisation": {"across c": 3.59, "along c": 3.3}, "birefringence_at_long_wavelengths": 0.102, "birefringence_at_589_nm": 0.291, "abbe_number": null, "onset_of_direct_absorption_at_1_per_μm_eV": 1.49, "onset_above_band_gap_eV": 0.09, "onset_of_direct_absorption_at_10_per_μm_eV": 1.54, "direct_absorption_at_589_nm_per_μm": 22, "efficiency_of_an_ideal_solar_cell_0.5_μm_thick_by_direct_absorption_percent": 29.6}, "structure": {"cell": {"a": 4.645, "c": 9.29}, "sites": [["Zn", "2a", 0, 0, 0], ["Ir", "2a", 0, 0, 0.3327], ["Nb", "2a", 0, 0, 0.6648], ["O", "4c", 0.1903, 0.1903, 0.4998], ["O", "4c", 0.1995, 0.1995, 0.1752], ["O", "4c", 0.2097, 0.2097, 0.8238]], "relaxed_in": "r²SCAN", "starting_structure": "a calculated one from the Alexandria database"}, "ground_state": {"method": "r²SCAN", "program": "dft", "energy_above_hull_meV_per_atom": 80, "magnetic_order": "antiferromagnetic"}, "notes_on_the_results": {"notes": ["Every transition is moved up by 1.13 eV, which makes the least direct gap 1.49 eV, as in HSE06. The band gap in HSE06 is 1.40 eV, and without phonons nothing is absorbed between the two.", "The transition across r²SCAN's least direct gap is weak: its Kane energy 2|p|²/m is 0.02 eV, as a mean over polarisations. That is summed over the 2 transitions within about 0.03 eV of the lowest. No transition at that point up to 3.0 eV higher has a mean Kane energy of 1 eV. But absorption is strong just above that gap, so the transition across the least direct gap doesn't describe the edge.", "Up to 8 eV, the mean ε₂, smoothed by 0.1 eV, has peaks of 9.0 at 2.3 eV, 8.5 at 3.7 eV and 6.6 at 6.4 eV.", "Light of 589 nm lies above the direct gap, so the index there is the real part of a complex one, which we haven't tested and which can change fast with the wavelength. The mean index doesn't rise from 656 nm to 486, where it is 3.59 and 2.03, so it has no Abbe number.", "Sunlight (AM1.5G) offers 32.7 mA/cm² above the band gap of 1.40 eV, of which a film 500 nm thick on a mirror, with no reflection at its front, absorbs 29.2 by direct transitions. With only the radiative loss of a perfect absorber with that gap, a film's efficiency would be 29.6%. That is as uncertain as the absorption near the edge.", "The shift exceeds the gap that it corrects, so the strength of the absorption near the edge is uncertain. Where that absorption is strong, the index is uncertain too, even at long wavelengths. In a magnet one shift for all transitions is crude, and those within an ion's own shell, which colour many such crystals, are missing. If p, d or f levels of Ir form a band edge, spin–orbit coupling mixes them, which can brighten a weak or forbidden transition, though not one that parity forbids.", "HSE06 can hold up moments and open a false gap in a compound of a 4d or 5d metal that is really a metal, as many ruthenates and molybdates are.", "The remaining notes are on the crystal's structure and ground state.", "The ground state's band edges weren't searched for again with spin–orbit coupling, so its gap with that may be too wide.", "Without a U, the gap in r²SCAN of a compound with moments on an open d shell can be several times too narrow.", "By the formula's charges, its Ir has four 5d electrons, and in an octahedron spin–orbit coupling usually leaves such an ion with no moment (J = 0). So the real crystal may well have no moments on Ir, and no order of them. In our tests K₂OsBr₆ and Ba₂YIrO₆ kept their moments even with the coupling, though both are really non-magnetic (Warzanowski et al., doi:10.1103/PhysRevB.108.125120, 2023; and Hammerath et al., arXiv:1707.06027, 2017)."]}, "run_times": {"this_property": ["HSE06 single point with band energies (36 atoms, 32 k-points, bands at 3 k-points, spin-polarised): 82 s on 32 vCPUs (AMD EPYC).", "r²SCAN single point with independent-particle optics (36 atoms, 243 k-points, 289 bands, k·p interpolation between the k-points, spin-polarised): 2.6 min on 16 vCPUs (AMD EPYC).", "r²SCAN single point with independent-particle optics (36 atoms, 243 k-points, 1 k-point for the optics, 81 empty bands, spin-polarised): 69 s on 16 vCPUs (AMD EPYC).", "Together these used 1.7 vCPU-hours."]}}